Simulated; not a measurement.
{"material": "I4₁/amd YSi₂(001) on Pm-3m NbIr₃(100)", "family": "joints between two conductors", "design": {"substrate": "NbIr3", "film": "YSi2", "fit": 1}, "method": "One abrupt interface between two stoichiometric slabs in vacuum, at 0 K, with the film strained to the substrate. Indices are on the axes of each space group's standard setting. Each crystal was relaxed beforehand in r²SCAN+rVV10 in VASP. The learned potential PET-MAD ranked its faces and endings, and with D3 chose the arrangement, and but for magnetic metals and some other magnets set the film's thinning and inner displacements and each slab's far face, which DFT holds as they are. r²SCAN+rVV10 in our DFT code (PAW, 480 eV, dipole correction) relaxed up to 6 Å on each side of the interface, and the same atoms of each slab alone, for up to three pairs of endings. The values are those of the pair with the highest work of separation less the cost of its two cuts, which is the potential's less what the bare slabs gain in DFT.", "check_against_measurements": {"summary": "The works were compared with published values for 30 pairs. The 6 pairs of solid elements, whose values rest on estimated surface energies, were 0.27 J/m² off (root mean square), but the 24 of a metal on a carbide, nitride or boride, mostly measured as liquid drops and then raised by 28% (the median by which the solid metals' calculated surface energies exceed their liquids' measured surface tensions), were 1.3 J/m² too high on average, and their differences hardly beat predicting none (1.15 against 1.26 J/m²). The work functions of 41 faces, nearly all of elements, were 0.31 eV off, and 0.11 eV too low on average. Works between other compounds, and the distance, are unchecked. About a fifth of the library was added after this comparison: most of its magnets, ordered alloys and semimetals, every crystal of over 24 atoms, and those with Pr, Nd or a noble gas.", "properties": {"work of separation": {"bar": "missed, with an error in a change of 1.18 J/m², against a bar of 0.45 and 1.44 for predicting no change", "least_change_taken_as_resolved": "1.45 J/m²"}, "contact potential": {"bar": "missed, with an error in a change of 0.41 eV, against a bar of 0.30 and 0.82 for predicting no change", "least_change_taken_as_resolved": "0.45 eV"}}}, "warnings": ["Nothing tests how far the two crystals would react in time, or whether this interface could be grown. Other faces, endings or oxygen contents can give very different values."], "substrate": {"formula": "NbIr3", "space_group": "Pm-3m", "lattice_lengths_A": [3.888, 3.888, 3.888], "face": "(100)", "cells_in_the_ending": 1, "outer_planes_before_relaxing": "Ir₂, NbIr at 1.9 Å", "on_the_relaxed_bare_face": "each element's outermost atom lies at a depth of 0.0 Å for Ir and 1.7 Å for Nb", "bare_work_function_eV": 5.04}, "film": {"formula": "YSi2", "space_group": "I4_1/amd", "lattice_lengths_A": [3.953, 3.953, 14.593], "face": "(001)", "cells_in_the_ending": 1, "outer_planes_before_relaxing": "Si, Y at 1.2 Å, Si at 2.4 Å", "on_the_relaxed_bare_face": "each element's outermost atom lies at a depth of 0.0 Å for Si and 1.1 Å for Y", "note": "The lattice lengths are the unstrained crystal's, and the bare levels the strained film's.", "bare_work_function_eV": 4.49}, "fit": "1 cell of YSi₂(001) on 1 of NbIr₃(100), with [100] along [010], in 15.1 Å² and 24 atoms; the film is strained by −1.6% and −1.6% in the plane and +2.4% along its normal", "values": {"work_of_separation_J_per_m2": 6.48, "shortest_distance_across_A": 2.35, "contact_potential_eV": -0.55}, "standard_errors": {}, "definitions": {"work_of_separation_J_per_m2": "The energy to part the interface into two relaxed slabs, with the film still strained.", "shortest_distance_across_A": "The shortest distance between an atom of the substrate and one of the film.", "contact_potential_eV": "The film's work function less the substrate's, on the bare faces that join."}, "search": ["the learned potential PET-MAD, with D3's dispersion, relaxed 32 placings of 2 pairs of endings, and has a work of separation of 6.54 J/m² for this one", "NbIr₃ ends, before relaxing and in one cell of its face, in Ir₂, NbIr at 1.9 Å", "YSi₂ ends, before relaxing and in one cell of its face, in Si, Y at 1.2 Å, Si at 2.4 Å"], "other_endings": ["in the same DFT with NbIr₃ ending in NbIr, Ir₂ at 1.9 Å, which ranks 1.03 J/m² behind: contact potential −0.59 eV and work of separation 5.44 J/m², with a bare work function of 5.08 eV for NbIr₃ and Si–Ir nearest across (its joined cell's furthest atom, of Nb, moved 0.10 Å)"], "bonding": "shortest distance across 2.35 Å (Si–Ir, the film's atom first); contacts within 1.17 times their covalent radii and 0.7 Å of both atoms' shortest: Si–Ir 26.5 per nm² at 2.35–2.37 Å", "structure": {"cell_A": [[3.888, 0.0, 0.0], [0.0, 3.888, 0.0], [0.0, 0.0, 38.4]], "symbols": "Nb Ir Ir Ir Nb Ir Ir Ir Nb Ir Ir Ir Si Y Si Si Y Si Si Y Si Si Y Si", "substrate_atoms": 12, "positions_from_the_learned_potential_A": [[0.01, 3.89, 7.1], [1.95, 1.94, 7.12], [0.0, 1.94, 8.99], [1.95, 3.89, 8.99], [0.0, 3.89, 11.0], [1.94, 1.94, 10.95], [0.0, 1.94, 12.9], [1.94, 0.0, 12.9], [3.89, 0.0, 14.86], [1.94, 1.94, 14.84], [3.89, 1.94, 16.78], [1.94, 0.0, 16.79], [1.94, 3.88, 31.3], [0.0, 1.94, 30.18], [1.94, 3.88, 29.0], [0.0, 3.88, 27.72], [1.95, 1.94, 26.51], [0.01, 3.88, 25.38], [0.0, 1.94, 24.07], [1.94, 3.88, 22.92], [3.89, 1.94, 21.71], [1.94, 1.94, 20.46], [3.89, 3.89, 19.28], [1.94, 1.95, 18.12]], "relaxed_positions_A": [[0.01, 3.89, 7.1], [1.95, 1.94, 7.12], [0.0, 1.94, 8.99], [1.95, 3.89, 8.99], [0.0, 3.89, 11.0], [1.94, 1.94, 10.95], [0.0, 1.94, 12.89], [1.95, -0.0, 12.89], [3.89, -0.0, 14.9], [1.94, 1.94, 14.83], [3.89, 1.94, 16.8], [1.94, -0.0, 16.77], [1.94, 3.88, 31.45], [-0.0, 1.94, 30.34], [1.94, 3.89, 29.16], [0.0, 3.89, 27.87], [1.95, 1.94, 26.67], [0.01, 3.89, 25.54], [0.0, 1.94, 24.23], [1.95, 3.89, 23.03], [3.89, 1.94, 21.81], [1.94, 1.94, 20.5], [3.89, 3.89, 19.37], [1.94, 1.94, 18.13]], "largest_force_eV_per_A": 0.034}, "run_times": ["structure search with the learned potential PET-MAD and D3 (24 atoms): 92 s on 16 vCPUs (AMD EPYC).", "r²SCAN+rVV10 relaxation of a slab in our DFT code, 5 runs (12 to 24 atoms): 28 to 57 s each on 16 vCPUs (AMD EPYC).", "r²SCAN+rVV10 single point of a slab in our DFT code, 5 runs (12 to 24 atoms): 7 to 23 s each on 16 vCPUs (AMD EPYC)."]}